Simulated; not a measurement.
{"formula": "LuOBr", "space_group": "P4/nmm", "property": "band gap", "method": {"name": "HSE06, without phonons or spin–orbit coupling, but for the values that name the coupling", "program": "dft"}, "notes": ["The change that spin–orbit coupling makes to the gap is from HSE06 made self-consistent with it.", "The remaining notes are on the crystal's structure and ground state.", "A real form can lie above another if it is made at high pressure or temperature. DFT can also misrank two forms, as r²SCAN puts rutile above anatase, and hcp Co above bcc."], "values": {"band_gap_eV": 5.5, "gap_type": "direct", "valence_top_at": "Γ", "conduction_bottom_at": "Γ", "least_direct_gap_eV": 5.5, "band_gap_with_spin_orbit_eV": 5.37, "least_direct_gap_with_spin_orbit_eV": 5.37}, "structure": {"origin_choice": 2, "cell": {"a": 3.743, "c": 8.298}, "sites": [["Lu", "2c", 0.25, 0.25, 0.1334], ["O", "2a", 0.75, 0.25, 0], ["Br", "2c", 0.25, 0.25, 0.67]], "relaxed_in": "r²SCAN+rVV10", "starting_structure": "a measured one from the Crystallography Open Database"}, "ground_state": {"method": "r²SCAN+rVV10", "program": "dft", "energy_above_hull_meV_per_atom": 13, "band_gap_eV": 4.72, "magnetic_order": "none"}, "notes_on_the_results": {"notes": ["The remaining notes are on the crystal's structure and ground state.", "The crystal lies 13 meV per atom above another structure of this formula, one from Alexandria in space group R-3m."], "on_the_method": {"known_error": "In our tests on crystals other than halides to which it gave 4 to 6 eV, HSE06 missed 14 measured band gaps by 0.4 eV on average, nearly always too narrow, and 28 edges of absorption by as much, either way."}}, "run_times": {"this_property": ["HSE06 single point with band energies (6 atoms, 75 k-points, bands at 4 k-points): 14 s on 16 vCPUs (AMD EPYC).", "r²SCAN+SOC single point with band energies (6 atoms, 64 k-points, with a search for the band edges over many further k-points): 8 s on 16 vCPUs (AMD EPYC).", "HSE06+SOC single point (6 atoms, 75 k-points): 42 s on 16 vCPUs (AMD EPYC).", "r²SCAN single point, 2 runs (6 atoms): 5 s (72 k-points) and 8 s (294 k-points) on 4 vCPUs (AMD EPYC).", "r²SCAN single point with band energies, 2 runs (6 atoms, 72 k-points): 5 s (bands at 3 k-points) and 9 s (bands at 69 k-points) on 4 vCPUs (AMD EPYC).", "Together these used 19 vCPU-minutes."]}}